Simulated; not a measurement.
{"formula": "SbAsSe3", "space_group": "P2_1/m", "property": "electronic permittivity and Born charges", "method": {"name": "HSE06 perturbation theory, with the ions held, on the structure from r²SCAN+rVV10", "program": "dft", "known_error": "In our tests of HSE06 on 19 crystals without moments, the electronic permittivity was typically 2% from the measured one, and at worst 35% too low."}, "notes": ["The values leave out spin–orbit coupling."], "caution": "Some of these results are doubtful; see the notes after them.", "values": {"electronic_permittivity": null, "refractive_index": null, "principal_refractive_indices": null, "birefringence": null, "reflectance_below_the_gap": null, "electronic_polarisability_Å3_per_formula_unit": null, "electronic_permittivity_tensor": null, "born_charges_e": null}, "structure": {"cell": {"a": 6.014, "b": 3.999, "c": 10.818, "beta": 87.35}, "sites": [["Sb", "2e", 0.2708, 0.25, 0.4328], ["As", "2e", 1.0042, 0.25, 0.8567], ["Se", "2e", 0.625, 0.25, 0.7427], ["Se", "2e", 0.764, 0.25, 1.0446], ["Se", "2e", 0.8611, 0.25, 0.3755]], "relaxed_in": "r²SCAN+rVV10", "starting_structure": "a calculated one from the Alexandria database"}, "ground_state": {"method": "r²SCAN+rVV10", "program": "dft", "energy_above_hull_meV_per_atom": 102, "magnetic_order": "none"}, "notes_on_the_results": {"notes": ["The numbers that follow are only as calculated, and are too unsure to count as results. The response to a field didn't converge with the k-points of our usual mesh, and no finer one was run. The DFT code puts the error of ε∞ at 5.3.", "Electronic permittivity ε∞, with the ions held: 17.26 along b, and from 11.23 to 19.70 in the plane of a and c, with a mean of 16.06. Well below the gap and above the vibrations, the mean gives a refractive index of 4.008, and the birefringence is 1.087. Light that passes straight through the layers has indices of 4.154 and 4.387, which differ by 0.233.", "Born charges in e, as means over directions: Sb +4.52 (principal values +1.73, +5.01 and +6.83), As +4.16 (principal values +1.74, +3.80 and +6.95), Se1 −3.23 (principal values −5.13, −3.08 and −1.48), Se2 −2.38 (principal values −3.96, −2.94 and −0.22), Se3 −3.07 (principal values −4.13, −3.58 and −1.51).", "Where the gap without exact exchange is narrow or closed, as it is here, HSE06's electronic permittivity can be far off.", "The structure's stability wasn't tested in HSE06. In r²SCAN+rVV10 a vibration at Γ is imaginary, at 39i cm⁻¹.", "The remaining notes are on the crystal's structure and ground state.", "The crystal's relaxation moved far from the starting structure.", "Another structure of this formula, one from Alexandria in space group Pnma, lies 88 meV per atom below the crystal.", "In r²SCAN+rVV10, a gap as narrow as this crystal's is often half the real one, or less."]}, "run_times": {"this_property": ["HSE06 single point (10 atoms, 36 k-points): 20 s on 16 vCPUs (AMD EPYC).", "HSE06 DFPT permittivity and Born charges with their ground state (10 atoms, 36 k-points, 144-point k-mesh for the field's response in a reduced basis, 12-point k-mesh for the exact exchange in that response): 46 min on 32 vCPUs (Intel Xeon).", "Together these used 25 vCPU-hours."]}}